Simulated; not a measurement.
{"formula": "TlI", "space_group": "Pm-3m", "property": "the optical frequencies, with the atoms that move in each", "method": {"name": "lattice dynamics at Γ, starting from the crystal as relaxed in r²SCAN", "program": "our DFT code", "run_in": "r²SCAN", "as_run": ["Our DFT code calculated the vibrations at Γ by perturbation theory in r²SCAN, for the relaxed crystal."], "in_general": "The harmonic frequencies at the zone centre of the primitive cell are calculated in the ground state's own method and magnetic order, for a metal or an insulator. They leave out the longitudinal shift, anharmonicity and the rest of the zone, so they can't show that a crystal is stable. Against 15 or more crystals' measurements, r²SCAN's and HSE06's highest frequency was typically 2 or 3% off, more if soft. Our DFT code gives the force constants, or VASP the forces on displaced atoms, from which our own scripts take them. The scripts impose the crystal's symmetry and the acoustic sum rule, and find the modes."}, "notes": ["Our DFT code calculated the vibrations at Γ by perturbation theory in r²SCAN, for the relaxed crystal."], "values": {"lowest_optical_vibration_at_Γ_in_cm⁻¹": 25, "highest_vibration_at_Γ_without_the_longitudinal_shift_in_cm⁻¹": 25}, "structure": {"cell": {"a": 4.245}, "sites": [["Tl", "1a", 0, 0, 0], ["I", "1b", 0.5, 0.5, 0.5]], "relaxed_in": "r²SCAN", "starting_structure": "a calculated one from the Materials Project"}, "notes_on_the_results": {"notes": ["Optical vibrations at Γ in cm⁻¹: 25 (×3). Its kinetic energy is 62% I and 38% Tl. In a polar crystal these are the transverse frequencies.", "Each element's frequency in cm⁻¹, if one of its atoms moved in every primitive cell, all in step, with the other atoms held, as a root mean square over sites and directions: Tl 15 and I 19. The root mean square of all the frequencies at Γ, with the three acoustic ones as zero, is 17 cm⁻¹."]}, "run_times": {"this_calculation": ["Our DFT code, r²SCAN DFPT Γ-point phonons with their ground state (2 atoms, 256 k-points): 12 s on 4 vCPUs (Intel Xeon)."]}}